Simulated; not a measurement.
{"material": "amorphous Al₆₆Ta₂₅Ti₉ oxide", "family": "amorphous high-κ oxides", "design": {"base": "Al", "second": "Ti", "second_percent": 9, "third": "Ta", "third_percent": 25, "fourth": null, "fourth_percent": 0, "nitrogen": 0}, "nominal_atomic_percent": {"Al": 23.61, "O": 64.22, "Ta": 8.94, "Ti": 3.22}, "method": "One cell of this glass, which learned potentials quenched from the melt and DFT then relaxed. One cell's values scatter about the glass's. Springs kept the hot anions from pairing. So fast a quench leaves more disorder than a real glass has, and the composition may really crystallise or unmix. VASP then calculated the cells in r²SCAN+rVV10 at one k-point, without spin. A cell counts as relaxed if no force is over 0.15 eV/Å. A learned potential proposes how the ions follow a strain or a field, and directions in which it slides are pinned. That can leave one cell's modulus a fifth too high. The moduli are Voigt's averages, an upper bound. Neighbours are counted within 1.32 times the cation's usual distance to its three nearest anions, and their means are over the cations. The mean bond length averages each kind of bond's median. The formation energy is from the elements' crystals and molecules, whose runs had their own cutoff and k-meshes, with no correction. The electrons' responses are plain r²SCAN's. The spectrum is of independent electrons on a finer mesh, with the empty bands raised by HSE06's shift. Tauc's line is fitted where α is 30,000 to 200,000 per cm, and no gap is given where it ends well below the cells' lowest transitions. The index is at 633 nm, from ε∞ in a finite field, with that spectrum's dispersion.", "check_against_measurements": {"summary": "Against measurements on dense films and bulk glasses of oxides and oxynitrides, this method's mean error, and its root-mean-square error in a change, were: density 1% low and 5% (45 cases); Young's modulus 18% low and 21% (29 cases); index 1% high and 3% (34 cases); dielectric constant κ 3% low and 37% (76 cases); Tauc gap 13% low and 23% (31 cases, and 1 with no value). Over amorphous materials of all sorts, they were 1% high and 2% for 50 bond lengths, and 1% high and 13% for 53 coordination numbers. No formation energy or thermal conductivity was compared.", "properties": {"density": {"bar": "met", "least_change_taken_as_resolved": "12%"}, "Young's modulus": {"bar": "missed, with an error in a change of 21% (23% among films), against a bar of 11% and 64% for predicting no change", "least_change_taken_as_resolved": "26%"}, "refractive index": {"bar": "missed, with an error in a change of 4.1% among films, against a bar of 3.5% and 19% for predicting no change", "least_change_taken_as_resolved": "7%"}, "dielectric constant κ": {"bar": "missed, with an error in a change of 37% (45% among films), against a bar of 15% and 90% for predicting no change", "least_change_taken_as_resolved": "57%"}, "Tauc gap": {"bar": "missed, with an error in a change of 23%, against a bar of 9% and 39% for predicting no change", "least_change_taken_as_resolved": "26%"}, "mean bond length": {"bar": "missed, with an error in a change of 2.7% among films, against a bar of 2% and 22% for predicting no change", "least_change_taken_as_resolved": "4%"}, "mean coordination number": {"bar": "missed, with an error in a change of 13% (15% among films), against a bar of 10% and 69% for predicting no change", "least_change_taken_as_resolved": "17%"}}}, "atoms_in_the_cell": {"Al": 24, "O": 64, "Ta": 8, "Ti": 4}, "density_g_per_cm3": 4.682, "youngs_modulus_gpa": 131.961, "mean_coordination": 5.028, "mean_bond_length_angstrom": 1.876, "formation_energy_ev_per_atom": -3.174, "static_dielectric_constant": 11.787, "refractive_index": 1.863, "tauc_gap_ev": 4.532, "bulk_modulus_gpa": 111.671, "shear_modulus_gpa": 50.636, "electronic_dielectric_constant": 3.372, "hse06_gap_between_levels_at_gamma_ev": 4.554, "failures": [], "structure_from_the_learned_potential": {"cubic_cell_side_angstrom": 10.571, "positions_angstrom": {"Al": [[2.0, 6.841, 3.455], [8.132, 8.827, 0.676], [9.859, 3.923, 1.815], [2.49, 9.145, 5.369], [9.889, 1.83, 4.57], [4.585, 2.401, 7.288], [4.342, 5.172, 2.043], [0.818, 4.059, 8.423], [6.796, 1.458, 5.219], [2.543, 1.287, 4.854], [3.053, 6.881, 8.057], [10.039, 5.948, 4.561], [10.016, 7.123, 1.865], [9.683, 10.56, 9.311], [8.107, 1.54, 0.534], [5.024, 4.934, 9.416], [8.176, 4.174, 9.489], [2.296, 1.081, 9.249], [0.81, 2.032, 0.427], [7.717, 8.884, 5.481], [3.887, 10.005, 7.652], [7.917, 3.994, 4.099], [7.289, 5.491, 1.101], [8.767, 5.319, 7.064]], "O": [[5.23, 3.588, 2.114], [8.761, 9.107, 6.841], [5.747, 6.199, 4.575], [1.371, 7.539, 8.15], [3.1, 7.774, 4.413], [9.673, 2.295, 0.85], [7.768, 3.895, 7.638], [1.245, 4.028, 6.747], [7.277, 8.143, 9.88], [1.301, 5.61, 4.557], [7.058, 8.968, 2.088], [4.852, 6.583, 8.609], [7.067, 1.157, 1.918], [7.708, 6.581, 7.682], [2.56, 9.817, 8.938], [5.402, 9.44, 8.352], [9.796, 8.953, 1.464], [3.19, 1.849, 3.224], [2.776, 6.158, 2.057], [2.853, 7.371, 10.04], [0.842, 9.08, 5.951], [0.897, 0.991, 2.004], [4.716, 3.796, 8.216], [4.532, 10.347, 1.891], [1.229, 2.571, 9.228], [6.658, 5.053, 10.047], [9.272, 3.061, 3.356], [3.689, 1.21, 8.18], [10.084, 6.555, 6.321], [8.481, 1.954, 5.708], [0.992, 2.061, 4.956], [2.046, 10.172, 3.838], [8.392, 10.479, 10.497], [3.539, 8.314, 6.849], [2.74, 1.525, 0.383], [10.199, 8.876, 9.084], [6.246, 8.231, 6.295], [3.887, 4.906, 0.263], [3.401, 5.826, 6.497], [7.625, 2.435, 9.645], [5.526, 8.531, 3.865], [6.158, 1.571, 6.898], [8.722, 4.562, 0.607], [6.463, 3.161, 4.585], [9.787, 0.146, 3.904], [3.259, 0.044, 5.976], [8.24, 7.037, 1.446], [7.454, 5.197, 2.918], [7.255, 10.356, 4.635], [1.945, 9.366, 1.226], [1.002, 4.017, 0.96], [9.285, 1.08, 8.054], [10.079, 5.559, 2.766], [0.582, 6.908, 0.469], [0.674, 0.365, 10.027], [0.543, 7.832, 3.237], [9.763, 4.742, 8.583], [8.833, 4.858, 5.309], [5.675, 6.343, 1.724], [8.3, 7.597, 4.318], [3.698, 4.578, 3.839], [3.626, 2.753, 5.72], [2.056, 5.234, 8.986], [5.321, 1.113, 4.179]], "Ta": [[1.467, 8.688, 10.062], [6.357, 7.794, 8.341], [6.795, 7.161, 3.155], [10.398, 8.198, 7.171], [2.564, 4.488, 5.567], [0.384, 9.903, 2.77], [6.114, 10.458, 2.888], [2.02, 5.563, 0.283]], "Ti": [[4.76, 2.976, 3.672], [4.813, 7.511, 5.318], [2.887, 0.558, 1.9], [7.863, 2.08, 7.665]]}}, "structure_relaxed_by_dft": {"cubic_cell_side_angstrom": 10.549, "positions_angstrom": {"Al": [[1.998, 6.822, 3.445], [8.12, 8.816, 0.671], [9.842, 3.909, 1.807], [2.477, 9.119, 5.38], [9.867, 1.828, 4.561], [4.584, 2.397, 7.274], [4.333, 5.162, 2.032], [0.815, 4.039, 8.396], [6.776, 1.45, 5.209], [2.54, 1.278, 4.851], [3.039, 6.873, 8.051], [10.027, 5.935, 4.541], [9.995, 7.103, 1.855], [9.662, 0.002, 9.298], [8.075, 1.548, 0.534], [5.019, 4.932, 9.386], [8.162, 4.172, 9.462], [2.295, 1.073, 9.232], [0.815, 2.028, 0.434], [7.71, 8.865, 5.476], [3.882, 9.988, 7.642], [7.897, 3.986, 4.084], [7.276, 5.48, 1.092], [8.76, 5.304, 7.04]], "O": [[5.226, 3.584, 2.101], [8.721, 9.109, 6.855], [5.741, 6.189, 4.567], [1.347, 7.528, 8.155], [3.083, 7.749, 4.418], [9.651, 2.282, 0.839], [7.747, 3.89, 7.611], [1.225, 4.019, 6.72], [7.271, 8.119, 9.865], [1.3, 5.589, 4.533], [7.06, 8.954, 2.092], [4.843, 6.57, 8.583], [7.047, 1.17, 1.923], [7.715, 6.575, 7.658], [2.559, 9.793, 8.922], [5.404, 9.429, 8.338], [9.784, 8.933, 1.446], [3.177, 1.845, 3.224], [2.775, 6.151, 2.041], [2.851, 7.356, 10.011], [0.826, 9.059, 5.957], [0.895, 0.995, 2.009], [4.719, 3.804, 8.176], [4.516, 10.303, 1.88], [1.226, 2.559, 9.208], [6.649, 5.059, 10.015], [9.251, 3.05, 3.344], [3.688, 1.211, 8.168], [10.072, 6.535, 6.299], [8.462, 1.946, 5.695], [0.99, 2.048, 4.959], [2.04, 10.142, 3.842], [8.364, 10.466, 10.474], [3.52, 8.3, 6.846], [2.736, 1.519, 0.387], [10.155, 8.858, 9.088], [6.24, 8.211, 6.28], [3.889, 4.893, 0.253], [3.38, 5.816, 6.492], [7.604, 2.438, 9.618], [5.503, 8.521, 3.857], [6.147, 1.567, 6.889], [8.704, 4.55, 0.603], [6.448, 3.15, 4.57], [9.753, 0.15, 3.894], [3.261, 0.042, 5.966], [8.223, 7.024, 1.44], [7.431, 5.188, 2.907], [7.236, 10.329, 4.629], [1.941, 9.345, 1.242], [1.003, 4.004, 0.959], [9.3, 1.105, 8.043], [10.056, 5.542, 2.751], [0.578, 6.898, 0.459], [0.678, 0.349, 10.013], [0.538, 7.805, 3.229], [9.747, 4.728, 8.565], [8.823, 4.841, 5.29], [5.664, 6.339, 1.712], [8.291, 7.579, 4.311], [3.698, 4.576, 3.822], [3.624, 2.74, 5.713], [2.056, 5.216, 8.95], [5.297, 1.105, 4.178]], "Ta": [[1.444, 8.677, 10.054], [6.351, 7.784, 8.322], [6.785, 7.155, 3.133], [10.354, 8.172, 7.173], [2.56, 4.474, 5.555], [0.38, 9.879, 2.771], [6.093, 10.435, 2.886], [2.023, 5.556, 0.269]], "Ti": [[4.749, 2.967, 3.657], [4.806, 7.497, 5.301], [2.884, 0.548, 1.9], [7.855, 2.077, 7.65]]}}, "run_times": ["melt and quench on the learned potential PET-MAD-S 1.6 (with VASP's single points, to correct its pressure), 6 runs (98 to 100 atoms): 6,281 to 8,844 s each on 4 vCPUs (AMD EPYC).", "r²SCAN+rVV10 relaxation in VASP, 6 runs (98 to 100 atoms): 314 to 5,880 s each on 16 vCPUs (AMD EPYC).", "r²SCAN response to a field in VASP, 4 runs (98 to 100 atoms): 1,144 to 1,499 s each on 16 vCPUs (AMD EPYC, Intel Xeon).", "r²SCAN+rVV10 force constants in VASP, 4 runs (98 to 100 atoms): 557 to 1,176 s each on 16 vCPUs (AMD EPYC, Intel Xeon).", "r²SCAN+rVV10 elastic constants in VASP, 6 runs (98 to 100 atoms): 742 to 1,636 s each on 16 vCPUs (AMD EPYC, Intel Xeon).", "HSE06 levels in VASP, 4 runs (98 to 100 atoms): 195 to 298 s each on 16 vCPUs (AMD EPYC).", "r²SCAN optical spectrum in VASP, 4 runs (98 to 100 atoms): 579 to 932 s each on 16 vCPUs (AMD EPYC, Intel Xeon)."]}